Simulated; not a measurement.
{"formula": "CuInS2", "space_group": "P-4m2", "property": "point defect", "of": {"defect": "interstitial S"}, "method": {"name": "DD-RSH-CAM supercell at one k-point, with the atoms relaxed from where r²SCAN left them after a search in PBEsol, and corrected for its size, with r²SCAN's changes of energy in a larger supercell of 96 atoms", "program": "VASP 6.6.1, with our DFT code for the band gap and the permittivities, and pydefect 0.10.1 for the correction", "known_error": "This sort of defect wasn't checked systematically, but donors' levels deeper than 0.1 eV were 0.4 eV from measured ones on average, and anion vacancies' 0.2 eV; those tests had no larger supercell and no relaxation in the hybrid."}, "notes": ["Charges from 0 to −2 were calculated, in a supercell of 48 atoms whose images lie 10.4 Å apart. There, at one mean-value k-point, away from Γ, VASP relaxed 18 defect structures with PBEsol, and then, with r²SCAN, the best at each charge that the defect held. A relaxation stops, often at its first step in the second functional, once it is predicted to gain under 4 meV more in the first or 8 meV in the second, and that gain is counted. One that runs out of steps may have up to 50 meV left. The size correction (after Kumagai and Oba) uses a static permittivity of 11.7 to 12.3 by axis. Across a direct gap of only 0.32 eV that permittivity may be too large, and so the correction too small.", "Only its likeliest places were calculated, so a lower one may have been missed. Only the nearest neighbours are listed, so longer bonds may be left out.", "The remaining notes are on the crystal's structure and ground state.", "r²SCAN puts Cu's and Ag's filled d levels too high, so such a compound's gap is typically 0.6 to 1.1 eV too narrow, and can close."], "caution": "Some of these results are doubtful; see the notes after them.", "structure": {"cell": {"a": 3.932, "c": 5.49}, "sites": [["Cu", "1a", 0, 0, 0], ["In", "1c", 0.5, 0.5, 0.5], ["S", "2g", 0, 0.5, 0.2222]], "relaxed_in": "r²SCAN", "starting_structure": "a calculated one from the Open Quantum Materials Database"}, "values": {"host_band_gap_eV": 1.68, "stable_charges": [0], "further_charges_may_be_stable": true, "transition_levels": []}, "ground_state": {"method": "r²SCAN", "program": "our DFT code", "energy_above_hull_meV_per_atom": 0, "magnetic_order": "none"}, "notes_on_the_results": {"notes": ["VASP then relaxed the perfect cell and three of the defect's structures in DD-RSH-CAM, on the same lattice. The perfect cell's atoms moved by up to 0.08 Å, which gained 0.32 eV, and the defect's structures were given the same moves beforehand. The valence-band top is the perfect cell's highest level, moved by r²SCAN's step from its k-point to the true top. The gap of 1.68 eV is DD-RSH-CAM's by our DFT code on r²SCAN's structure, plus the 0.11 eV by which relaxing widened it at the cell's k-point. DD-RSH-CAM's share of exact exchange falls from 100% at short range to 11% at long range, which is the inverse of the crystal's electronic permittivity, and is half way between at 0.4 Å. In our tests DD-RSH-CAM gives Cu₂O its measured gap, but makes those of CuCl, CuBr and CuI 0.5 to 0.8 eV too wide.", "With r²SCAN, VASP also relaxed the states that are stable or nearly so in a larger supercell, of 96 atoms whose images lie 13.5 Å apart, and corrected them likewise. That changed their energies by +0.05 eV at 0. DD-RSH-CAM wasn't run in that cell, and its energies at those charges are given the same changes.", "The defect is neutral at every Fermi level, with no level found in the gap. No positive state was found to be stable in the gap. No negative state was found to be stable in the gap.", "Counting from the valence-band top, the study from r²SCAN's energies, in HSE06's gap of 1.1 eV, has no level in the gap.", "At a charge of 0, it has 1 S at 2.14 Å and 1 Cu at 2.26 Å, and one S atom has moved 1.1 Å away from it.", "The defect's own relaxation in DD-RSH-CAM gained 0.13 eV at 0, 0.20 eV at −1 and 0.14 eV at −2.", "No run was made at a positive charge, since the search stops where PBEsol shows no level of the defect's own for more holes, so such a state isn't ruled out.", "Another form of this crystal is 1 meV per atom lower, so this one may be unstable to a distortion that this supercell can't hold."]}, "run_times": {"this_property": ["Our DFT code, r²SCAN DFPT permittivity and Born charges with their ground state (4 atoms, 490 k-points, 5,415-point k-mesh for the density and further k-points of its own for the field's response): 59 s on 4 vCPUs (AMD EPYC).", "Our DFT code, RPA@r²SCAN dielectric matrix at one q-point with its ground state (4 atoms, 4 k-points, 762 empty bands, 150 eV screening cutoff): 6 s on 4 vCPUs (AMD EPYC).", "Our DFT code, DD-RSH-CAM single point (4 atoms, 245 k-points): 38 s on 16 vCPUs (AMD EPYC).", "Our DFT code, DD-RSH-CAM's screened stand-in single point with band energies (4 atoms, 245 k-points, bands at 4 k-points): 56 s on 16 vCPUs (AMD EPYC).", "Our DFT code, r²SCAN single point (4 atoms, 96 k-points): 11 s on 4 vCPUs (AMD EPYC 7R43).", "Our DFT code, HSE06 single point with band energies (4 atoms, 245 k-points, bands at 4 k-points): 37 s on 16 vCPUs (AMD EPYC).", "Our DFT code, r²SCAN single point with band energies (4 atoms, 216 k-points, bands at 4 k-points): 7 s on 4 vCPUs (AMD EPYC).", "Our DFT code, r²SCAN DFPT Γ-point phonons, permittivity and Born charges with their ground state (4 atoms, 490 k-points, 5,415-point k-mesh for the density and further k-points of its own for the field's response): 2.0 min on 4 vCPUs (Intel Xeon Platinum 8488C).", "pydefect, finite-size charge corrections, 12 runs: 2 to 4 s each on 4 vCPUs, summing to 32 s.", "Its runs, timed or not, include those on the perfect crystal, and the semilocal search for the defect's structures."]}}